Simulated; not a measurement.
{"step": "Al(CH3)2Cl* → Al(CH3)2* + Cl*", "face": "Mo(321)", "about": "Part of a network of reactions for the thermal atomic layer deposition of Mo on itself. The slab was cut from the crystal at rev-vdW-DF2's lattice (a = 3.149 Å), and is 8.2 Å thick, with its lowest 45% of atoms held. It has narrow (110) terraces, between close-packed steps. In rev-vdW-DF2's tests of this slab with Cl, CO and an adatom, a finer k-mesh than the energies' moved an energy of adsorption by up to 0.02 eV (0.9%), a wider cell (where the site was the same) by 0.010 eV (0.5%), and more held layers by 0.007 eV (0.4%), where the percentages are of those energies' mean size.", "method": "Plane-wave PAW DFT in our DFT code. rev-vdW-DF2 made the structures and vibrations, from starts that learned potentials proposed, and r²SCAN+rVV10, optB88-vdW and RPBE are single points on those structures. optB88-vdW is close kin to rev-vdW-DF2, so their agreement shows little, and RPBE has no dispersion, so it binds large fragments too weakly. A star marks what is adsorbed. Each fragment is alone in its cell on a clean face, where a film that grows is crowded and rough. Energies are electronic, with no zero-point energy unless they say so. The slab is Mo66, with its lowest 30 atoms held, in a cell of 1.11 nm² by 25 Å, with a dipole correction. Its k-mesh is 2×2 shifted for structures and 3×3 for energies, which are extrapolated from a Gaussian smearing of 0.2 eV. Each energy had a search for lower electronic states. rev-vdW-DF2's also tested for a magnet, and the other methods have spin only where it found one. Wavenumbers are with the slab held still, so by the reduced mass the stretch of a bond to one of its atoms is too low, by up to about half where that atom is much the lighter. Reactants and products are each at their lowest found, and apart, from runs that aren't among those timed here. For a metal complex that any cycle doses, a whole silane, H2, O2, O3 and N2O, that is only among the forms in which it lands from the gas. Free molecules and solids were relaxed in rev-vdW-DF2 too, in cells and meshes of their own, and each method has one cutoff for them and the slab. Atoms count as bonded within 1.22 times the sum of their covalent radii plus 0.1 Å, and hollows of different stacking aren't told apart.", "search": "The learned potential PET-MAD began 18 scans and 40 guesses with the bonds half made, and refined the lowest, which it also tried at 24 other places. Another learned potential climbed from 32 copies of the lowest tops. DFT tried 3 of the lowest paths, and a lower one may exist. Moves between sites and conformers are taken to be faster than the step. One calculator jumped between all these structures, which is the likely cause of any warning on its trajectory's energy.", "known_errors": ["Against 15 barriers of small molecules on Ru, Rh, Ir and NiAl, derived from measurements (three are those of functionals that match molecular beams, one of them RPBE), the mean absolute error was 0.41 eV (46% of the mean size) in rev-vdW-DF2, 0.50 (55%) in r²SCAN+rVV10, 0.35 (39%) in optB88-vdW and 0.16 (18%) in RPBE. On average rev-vdW-DF2 put the 7 from the gas 0.56 eV (77%) too low, the 5 splittings on the surface 0.29 eV (31%) too low and the 3 recombinations 0.28 eV (22%) too high. In rev-vdW-DF2, 29 differences between them of over 0.2 eV (0.87 on average) were 58% off, and 86% had the right sign. So rev-vdW-DF2 missed our pass mark (0.2 eV and 25%, with differences under 50% off and 85% right in sign). RPBE met it. Trends between faces are barely tested. No measured case had a halogen, a precursor or a large ligand, or was on Mo or a silicide.", "In all 26 whole reactions that were checked against tabulated enthalpies (of metal halides, carbonyls and RuO₄), all four methods put the way from the gaseous precursor to the film too far uphill, by a mean 1.6 to 1.9 eV a molecule (47% to 57% of the mean size). Their spread doesn't show this error, and how it's shared among the steps is unknown.", "A random 162 steps were searched again on PET-MAD alone, about three times as hard and from another seed. In rev-vdW-DF2 its top was over 0.1 eV lower (about 14% of a typical barrier) in 24, and that much higher in 11. Only 10 of the lower ones were converged saddles that lead to the products, and those were at most 0.5 eV lower.", "As a test of the program alone, VASP made r²SCAN+rVV10 single points on the same structures for 1099 steps of smaller fragments without spin. Its barriers differed from our DFT code's by a mean 0.004 eV (0.6% of their mean size), and by at most 0.03."], "outcome": "On the lowest proposed path DFT found no saddle, and its start relaxed straight to the products. The top is no stationary point: DFT relaxed it with its reacting coordinates held where PET-MAD's path was highest, and with springs on any other bond within the adsorbate that was about to part.", "top_above_the_reactants_eV": {"rev-vdW-DF2": -0.08, "r²SCAN+rVV10": -0.1, "optB88-vdW": -0.07, "RPBE": -0.2, "range": "0.13 eV, 116% of their mean size (0.03 eV without RPBE)"}, "top_above_the_free_molecule_eV": {"rev-vdW-DF2": -2.83, "r²SCAN+rVV10": -3.23, "optB88-vdW": -2.72, "RPBE": -1.6, "range": "1.63 eV, 63% of their mean size (0.51 eV without RPBE)", "signs": "agree"}, "reaction_energy_eV": {"rev-vdW-DF2": -0.66, "r²SCAN+rVV10": -0.69, "optB88-vdW": -0.66, "RPBE": -0.96, "range": "0.30 eV, 40% of their mean size (0.03 eV without RPBE)", "signs": "agree"}, "rates": {"about": "By transition-state theory, at kT/h over the highest in free energy of the top and the two sides, with no tunnelling, diffusion or count of equivalent paths. Where two fragments meet, a constant is per site, and is to be multiplied by both coverages. The adsorbate's atoms vibrate harmonically on a rigid slab, with imaginary modes and those under 50 cm⁻¹ raised to that, which understates the entropy of what is loosely bound.", "°C": [200, 300, 400], "forward": "In every method its free energy only falls, so it's at the theory's ceiling of kT/h, about 1e13 per s.", "backward": {"rev-vdW-DF2_zero_point_change_to_the_top_eV": -0.01, "rev-vdW-DF2_prefactor_over_the_top_at_300_°C_per_s": "2.1e+11", "log10_rate_constant_per_s": {"rev-vdW-DF2": [4.7, 6.0, 6.9], "r²SCAN+rVV10": [4.5, 5.8, 6.7], "optB88-vdW": [4.7, 6.0, 6.9], "RPBE": [1.5, 3.4, 4.7], "range": [3.2, 2.6, 2.2], "range_without_RPBE": [0.2, 0.2, 0.2]}}, "from_the_gas": {"about": "Of an ideal gas that is trapped at every collision, and then either leaves or takes this step, on 15 sites a nm².", "collisions_per_site_and_s_at_10_Pa": [8400.0, 7600.0, 7000.0], "log10_chance_per_collision": {"rev-vdW-DF2": [0.0, 0.0, 0.0], "r²SCAN+rVV10": [0.0, 0.0, 0.0], "optB88-vdW": [0.0, 0.0, 0.0], "RPBE": [0.0, 0.0, 0.0], "range": [0.0, 0.0, 0.0], "range_without_RPBE": [0.0, 0.0, 0.0]}}}, "in_rev-vdW-DF2": {"apart": {"Al(CH3)2Cl*": "Al to 5 Mo; C to 1 Mo; Cl to 2 Mo", "Al(CH3)2*": "Al to 6 Mo; C to 1 Mo", "Cl*": "Cl to 2 Mo"}, "along_the_path": {"top": {"eV_against_the_top_on_the_structures_mesh": 0.0, "parting_Al1–Cl10_Å": 2.55, "bonded": "Al to 5 Mo; C to 1 Mo; Cl to 1 Mo"}, "after": {"eV_against_the_top_on_the_structures_mesh": -0.66, "parting_Al1–Cl10_Å": 4.19, "bonded": "Al to 5 Mo; C to 1 Mo; Cl to 2 Mo"}}, "at_the_top": {"bonds_to_the_slab_Å": {"Al1–Mo(s)": [2.67, 2.7, 2.91, 2.95, 3.17], "C6–Mo(s)": [2.29], "Cl10–Mo(s)": [2.46]}, "own_bonds_Å": {"Al1–C2": 2.0, "Al1–C6": 2.21, "Al1–Cl10": 2.55}, "bader_charge_e": -0.36, "bader_charges_e": {"Al1": 1.7, "C2": -0.73, "C6": -0.66, "Cl10": -0.7}, "work_function_eV": {"clean": 4.45, "with_it": 4.29}, "d_band_centre_of_the_bonded_atoms_when_clean_eV": -0.19, "largest_move_of_a_slab_atom_Å": 0.11, "wavenumbers_cm-1": "37 73 95 108 143 172 192 216 229 250 261 297 400 543 575 598 614 630 1180 1198 1321 1335 1377 1383 2659 2807 2933 2935 2979 3005", "structure_Å": "Al1 0.00 0.00 1.08; C2 1.47 0.88 2.12; H3 2.40 1.23 1.60; H4 1.06 1.78 2.61; H5 1.83 0.17 2.87; C6 -0.20 -1.86 2.25; H7 0.77 -2.33 2.49; H8 -0.43 -1.15 3.06; H9 -1.00 -2.62 2.37; Cl10 -2.19 0.68 2.20; Mo(s) -0.80 0.34 -1.48; Mo(s) 1.22 -1.53 -1.42; Mo(s) 2.17 0.87 -0.66; Mo(s) -0.75 -2.36 0.09; Mo(s) -2.74 -0.41 0.07"}}, "notes": ["Another path has a saddle in rev-vdW-DF2, at +0.28 eV from this top.", "In rev-vdW-DF2, r²SCAN+rVV10, optB88-vdW, RPBE the top lies below the reactants or the products, so the barrier is only the rise to the higher of those."], "doubts": ["Some of these results are doubtful; see the notes after them."], "notes_on_the_results": {"doubts": ["On PET-MAD the molecule broke as it landed in 40 of 112 tries, so it probably also has a faster way to split than this one."]}, "run_times": ["a search for a fragment's poses with the learned potential PET-MAD (76 atoms): 933 s on 16 vCPUs (Intel Xeon).", "a search for a step's saddles with the learned potential PET-MAD (76 atoms): 1,143 s on 16 vCPUs (Intel Xeon).", "rev-vdW-DF2 search for a saddle and its ends in our DFT code, with the learned potential PET-MAD choosing the steps, 2 runs (76 atoms): 243 to 1,797 s each on 16 vCPUs (AMD EPYC).", "rev-vdW-DF2 relaxation of a slab in our DFT code (66 atoms): 29 s on 16 vCPUs (AMD EPYC).", "rev-vdW-DF2 single point on a slab in our DFT code, with a search for lower electronic states, 3 runs (66 to 76 atoms): 16 to 666 s each on 16 vCPUs (AMD EPYC, Intel Xeon).", "r²SCAN+rVV10 single point on a slab in our DFT code, with a search for lower electronic states, 2 runs (66 to 76 atoms): 117 to 293 s each on 16 vCPUs (AMD EPYC, Intel Xeon).", "optB88-vdW single point on a slab in our DFT code, with a search for lower electronic states, 2 runs (66 to 76 atoms): 36 to 67 s each on 16 vCPUs (AMD EPYC).", "RPBE single point on a slab in our DFT code, with a search for lower electronic states, 2 runs (66 to 76 atoms): 34 to 103 s each on 16 vCPUs (AMD EPYC, Intel Xeon).", "searches for saddles and their ends with a learned potential, and not DFT (76 atoms): 9 s on one shared H100.", "rev-vdW-DF2 force constants of an adsorbate by finite differences in our DFT code, 2 runs (76 atoms): 417 to 1,686 s each on 16 vCPUs (AMD EPYC, Intel Xeon)."]}